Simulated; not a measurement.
{"formula": "Sc3Ir2PdAl3", "space_group": "P-62m", "property": "plasma frequency and Fermi velocity", "method": {"name": "r²SCAN", "program": "The DFT code and BoltzTraP2 26.3.1", "known_error": "In our tests on 28 metals, its plasma frequencies missed the measured ones by 13% in the median and were mostly too high, most of all in the magnets Fe and FeSn, at 1.7 and 2.6 times the measured."}, "notes": ["BoltzTraP2 interpolated the bands from 126 irreducible k-points. The sums over the Fermi surface are at 300 K, without spin–orbit coupling. The plasma frequency is Drude's, unscreened. All electrons are taken to have one mean free path λ, which isn't calculated. Correlations that make electrons heavier are left out."], "structure": {"cell": {"a": 6.827, "c": 3.828}, "sites": [["Sc", "3f", 0.4153, 0, 0], ["Ir", "2d", "1/3", "2/3", 0.5], ["Pd", "1a", 0, 0, 0], ["Al", "3g", 0.7485, 0, 0.5]], "relaxed_in": "r²SCAN", "starting_structure": "a calculated one from the Open Quantum Materials Database"}, "values": {"plasma_frequency_eV": 4.02, "rms_fermi_velocity_1e5_m_per_s": 4.2, "resistivity_times_mean_free_path_1e-16_ohm_m2": 14.0, "lowest_plasma_frequency_eV": 2.6, "highest_plasma_frequency_eV": 5.92, "resistivity_times_mean_free_path_along_best_axis_1e-16_ohm_m2": 6.35, "resistivity_times_mean_free_path_along_worst_axis_1e-16_ohm_m2": 35.5}, "ground_state": {"method": "r²SCAN", "program": "dft", "energy_above_hull_meV_per_atom": 81, "magnetic_order": "none"}, "notes_on_the_results": {"notes": ["The plasma frequency is 2.60 eV in the ab plane and 5.92 along c, with a root mean square of 4.02. On their own k-mesh, these sums have 0.60 states per eV and atom at the Fermi level.", "The resistivity times λ is 35.5 × 10⁻¹⁶ Ω m² in the ab plane and 6.35 along c, with a harmonic mean of 14.0."]}, "run_times": {"this_property": ["r²SCAN single point with band energies, 2 runs (9 atoms, 360 k-points): 22 s (bands at 56 k-points) and 26 s (bands at 126 k-points) on 4 vCPUs (AMD EPYC).", "r²SCAN single point with band energies (9 atoms, 360 k-points, bands at 320 k-points): 19 s on 16 vCPUs (AMD EPYC).", "BoltzTraP2, band interpolation and Boltzmann transport, 2 runs (9 atoms, 7 bands): 5 s (56 irreducible k-points) and 6 s (126 irreducible k-points) on 4 vCPUs (AMD EPYC).", "Together these used 9.0 vCPU-minutes."]}}